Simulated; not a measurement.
{"formula": "PbGe(PO4)2", "space_group": "C2/m", "property": "refractive index and optical absorption", "method": {"name": "r²SCAN with spin–orbit coupling, by independent particles, with the shift that would give HSE06's gap without the coupling, and without excitons, local fields or phonons", "program": "dft", "known_error": "In our tests it missed 15 measured gaps of compounds of Tl, Pb or Bi by 0.4 eV on average, mostly too low, and eight refractive indices were 4% too high."}, "notes": ["Each transition is smeared by 0.1 eV, which limits how well an onset is placed.", "The remaining notes are on the crystal's structure and ground state.", "The gap in r²SCAN is typically 20 to 30% too narrow, by our tests.", "With spin–orbit coupling a gap in r²SCAN is usually too narrow, so it needn't be nearer the real one than the gap without."], "caution": "The crystal's structure or ground state is in some doubt; see the notes after the results.", "structure": {"cell": {"a": 7.89, "b": 5.099, "c": 7.424, "beta": 94.01}, "sites": [["Pb", "2a", 0, 0, 0], ["Ge", "2c", 0, 0, 0.5], ["P", "4i", 0.3666, 0, 0.7049], ["O", "4i", 0.2303, 0, 0.5491], ["O", "4i", 0.3092, 0, 0.8946], ["O", "8j", 0.0198, 0.2529, 0.3163]], "relaxed_in": "r²SCAN", "starting_structure": "a calculated one, made by putting other elements into a structure from the Materials Project or the Crystallography Open Database and relaxing it with the learned potential PET-OMat"}, "values": {"refractive_index_at_long_wavelengths": 1.79, "electronic_permittivity": 3.2, "refractive_index_at_589_nm": 1.81, "refractive_index_at_589_nm_by_polarisation": {"at 18° from a": 1.8, "along b": 1.8, "at 14° from c": 1.85}, "birefringence_at_long_wavelengths": 0.05, "birefringence_at_589_nm": 0.052, "abbe_number": 46, "onset_of_direct_absorption_at_1_per_μm_eV": 5.83, "onset_above_band_gap_eV": 0.31, "onset_of_direct_absorption_at_10_per_μm_eV": 6.02, "direct_absorption_at_589_nm_per_μm": 0, "efficiency_of_an_ideal_solar_cell_0.5_μm_thick_by_direct_absorption_percent": 0.0}, "ground_state": {"method": "r²SCAN", "program": "dft", "energy_above_hull_meV_per_atom": 5, "magnetic_order": "none"}, "notes_on_the_results": {"notes": ["Every transition is moved up by 1.16 eV, which without the coupling would make the least direct gap 6.21 eV, as in HSE06. The coupling narrows r²SCAN's least direct gap by 0.59 eV, to 4.46 eV, which the shift makes 5.62 eV. It narrows r²SCAN's band gap by 0.60 eV, and the same change turns the 6.12 eV in HSE06 into 5.53 eV.", "Some polarisation reaches 1 per μm at 5.79 eV, and at 5.94 eV all of them do, a spread of 0.15 eV. The first polarisation lies along b and the last at 19° from c, 90° apart.", "Up to 13 eV, the mean ε₂, smoothed by 0.1 eV, has peaks of 2.8 at 6.3 eV, 2.5 at 7.3 eV, 3.2 at 7.9 eV and 3.6 at 9.0 eV.", "Without the coupling, by the same functional and shift, absorption would reach 1 per μm at 6.53 eV, which is 0.41 eV above its band gap of 6.12 eV; the spread between polarisations would be 0.20 eV; the index at 589 nm would be 1.80; the Abbe number would be 52.0; a film's efficiency would be 0.0%.", "The remaining notes are on the crystal's structure and ground state.", "The crystal lies 5 meV per atom above another structure of this formula, one built by analogy with a form of CaGeP₂O₈, in space group C2/c."]}, "run_times": {"this_property": ["r²SCAN single point, 2 runs (12 atoms): 10 s (64 k-points) and 28 s (256 k-points) on 4 vCPUs (Intel Xeon).", "HSE06 single point with band energies (12 atoms, 32 k-points, bands at 3 k-points): 12 s on 16 vCPUs (Intel Xeon).", "r²SCAN+SOC single point with band energies (12 atoms, 64 k-points, with a search for the band edges over many further k-points): 15 s on 16 vCPUs (Intel Xeon).", "r²SCAN+SOC single point with independent-particle optics (12 atoms, 147 k-points, 3,969-point k-mesh for the optics, 154 bands): 13 min on 16 vCPUs (Intel Xeon).", "r²SCAN single point with independent-particle optics (12 atoms, 147 k-points, 3,969-point k-mesh for the optics, 77 bands): 50 s on 16 vCPUs (Intel Xeon).", "r²SCAN single point with independent-particle optics (12 atoms, 108 k-points, 77 bands, k·p interpolation between the k-points): 86 s on 4 vCPUs (Intel Xeon).", "Together these used 3.9 vCPU-hours."]}}